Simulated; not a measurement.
{"formula": "Y3MgAl2", "space_group": "P4/mmm", "property": "plasma frequency and Fermi velocity", "method": {"name": "r²SCAN", "program": "The DFT code and BoltzTraP2 26.3.1", "known_error": "In our tests on 28 metals, its plasma frequencies missed the measured ones by 13% in the median and were mostly too high, most of all in the magnets Fe and FeSn, at 1.7 and 2.6 times the measured."}, "notes": ["BoltzTraP2 interpolated the bands from 5967 irreducible k-points. The sums over the Fermi surface are at 300 K, without spin–orbit coupling. The plasma frequency is Drude's, unscreened. All electrons are taken to have one mean free path λ, which isn't calculated. Correlations that make electrons heavier are left out."], "caution": "The crystal's structure or ground state is in some doubt; see the notes after the results.", "structure": {"cell": {"a": 3.657, "c": 11.073}, "sites": [["Y", "1a", 0, 0, 0], ["Y", "2g", 0, 0, 0.3215], ["Mg", "1d", 0.5, 0.5, 0.5], ["Al", "2h", 0.5, 0.5, 0.1639]], "relaxed_in": "r²SCAN", "starting_structure": "a calculated one from the Alexandria database"}, "values": {"plasma_frequency_eV": 2.77, "rms_fermi_velocity_1e5_m_per_s": 3.74, "resistivity_times_mean_free_path_1e-16_ohm_m2": 25.7, "lowest_plasma_frequency_eV": 2.45, "highest_plasma_frequency_eV": 2.92, "resistivity_times_mean_free_path_along_best_axis_1e-16_ohm_m2": 22.3, "resistivity_times_mean_free_path_along_worst_axis_1e-16_ohm_m2": 37.2}, "ground_state": {"method": "r²SCAN", "program": "dft", "energy_above_hull_meV_per_atom": 28, "magnetic_order": "none"}, "notes_on_the_results": {"notes": ["The plasma frequency is 2.92 eV in the ab plane and 2.45 along c, with a root mean square of 2.77. On their own k-mesh, these sums have 0.52 states per eV and atom at the Fermi level.", "The resistivity times λ is 22.3 × 10⁻¹⁶ Ω m² in the ab plane and 37.2 along c, with a harmonic mean of 25.7.", "The remaining notes are on the crystal's structure and ground state.", "Another structure of this formula, one from Alexandria in space group P-3m1, lies 19 meV per atom below the crystal."]}, "run_times": {"this_property": ["r²SCAN single point with band energies, 2 runs (6 atoms, 288 k-points): 10 s (bands at 60 k-points) and 12 s (bands at 140 k-points) on 4 vCPUs (Intel Xeon).", "r²SCAN single point with band energies, 11 runs (6 atoms, 288 k-points): from 6 s (bands at 320 k-points) to 19 s (bands at 2,223 k-points) on 16 vCPUs (AMD EPYC), summing to 1.9 min.", "BoltzTraP2, band interpolation and Boltzmann transport, 5 runs (6 atoms, 6 bands): from 2 s (60 irreducible k-points) to 35 s (2,223 irreducible k-points) on 4 vCPUs (AMD EPYC), summing to 51 s.", "BoltzTraP2, band interpolation and Boltzmann transport (6 atoms, 6 bands, 5,967 irreducible k-points): 2.8 min on 32 vCPUs (AMD EPYC).", "Together these used 2.1 vCPU-hours."]}}